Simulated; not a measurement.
{"step": "Al(CH3)ClF* → AlClF* + CH3*", "face": "Al₃Ta(110)", "about": "Part of a network of reactions for the thermal atomic layer deposition of Al3Ta on itself. The slab was cut from the crystal at rev-vdW-DF2's lattice (a = 3.846, c = 8.550 Å), and is 8.1 Å thick, with its lowest 57% of atoms held and Al outermost. In rev-vdW-DF2 it had the lowest surface energy of 23 endings of 9 low-index faces that aren't polar, each in its smallest cell, at chemical potentials midway between those of the film's equilibria with its two neighbouring solids. In rev-vdW-DF2's tests of this slab with Cl, CO and an adatom, a finer k-mesh than the energies' moved an energy of adsorption by up to 0.01 eV (0.7%), a wider cell (where the site was the same) by 0.01 eV (0.6%), and more held layers by 0.04 eV (2.3%), where the percentages are of those energies' mean size.", "method": "Plane-wave PAW DFT in our DFT code. rev-vdW-DF2 made the structures and vibrations, from starts that learned potentials proposed, and r²SCAN+rVV10, optB88-vdW and RPBE are single points on those structures. optB88-vdW is close kin to rev-vdW-DF2, so their agreement shows little, and RPBE has no dispersion, so it binds large fragments too weakly. A star marks what is adsorbed. Each fragment is alone in its cell on a clean face, where a film that grows is crowded and rough. Energies are electronic, with no zero-point energy unless they say so. The slab is Al66Ta18, with its lowest 48 atoms held, in a cell of 1.40 nm² by 25 Å, with a dipole correction. Its k-mesh is 2×2 shifted for structures and 3×3 for energies, which are extrapolated from a Gaussian smearing of 0.2 eV. Each energy had a search for lower electronic states. rev-vdW-DF2's also tested for a magnet, and the other methods have spin only where it found one. Wavenumbers are with the slab held still, so by the reduced mass the stretch of a bond to one of its atoms is too low, by up to about half where that atom is much the lighter. Reactants and products are each at their lowest found, and apart, from runs that aren't among those timed here. Free molecules and solids were relaxed in rev-vdW-DF2 too, in cells and meshes of their own, and each method has one cutoff for them and the slab. Atoms count as bonded within 1.22 times the sum of their covalent radii plus 0.1 Å, and hollows of different stacking aren't told apart.", "search": "The learned potential PET-MAD began 18 scans and 40 guesses with the bonds half made, and refined the lowest, which it also tried at 24 other places. Another learned potential climbed from 32 copies of the lowest tops. DFT tried 4 of the lowest paths, and a lower one may exist. Moves between sites and conformers are taken to be faster than the step. One calculator jumped between all these structures, which is the likely cause of any warning on its trajectory's energy.", "known_errors": ["Against 15 barriers of small molecules on Ru, Rh, Ir and NiAl, derived from measurements (three are those of functionals that match molecular beams, one of them RPBE), the mean absolute error was 0.41 eV (46% of the mean size) in rev-vdW-DF2, 0.50 (55%) in r²SCAN+rVV10, 0.35 (39%) in optB88-vdW and 0.16 (18%) in RPBE. On average rev-vdW-DF2 put the 7 from the gas 0.56 eV (77%) too low, the 5 splittings on the surface 0.29 eV (31%) too low and the 3 recombinations 0.28 eV (22%) too high. In rev-vdW-DF2, 29 differences between them of over 0.2 eV (0.87 on average) were 58% off, and 86% had the right sign. So rev-vdW-DF2 missed our pass mark (0.2 eV and 25%, with differences under 50% off and 85% right in sign). RPBE met it. Trends between faces are barely tested. No measured case had a halogen, a precursor or a large ligand, or was on Mo or a silicide.", "In all 26 whole reactions that were checked against tabulated enthalpies (of metal halides, carbonyls and RuO₄), all four methods put the way from the gaseous precursor to the film too far uphill, by a mean 1.6 to 1.9 eV a molecule (47% to 57% of the mean size). Their spread doesn't show this error, and how it's shared among the steps is unknown.", "A random 162 steps were searched again on PET-MAD alone, about three times as hard and from another seed. In rev-vdW-DF2 its top was over 0.1 eV lower (about 14% of a typical barrier) in 24, and that much higher in 11. Only 10 of the lower ones were converged saddles that lead to the products, and those were at most 0.5 eV lower.", "As a test of the program alone, VASP made r²SCAN+rVV10 single points on the same structures for 1099 steps of smaller fragments without spin. Its barriers differed from our DFT code's by a mean 0.004 eV (0.6% of their mean size), and by at most 0.03."], "outcome": "The top is a saddle that was converged on DFT's forces, with a negative curvature along its mode. DFT relaxations from its two sides gave the structures before and after it. Those could stop at 0.05 eV/Å, so either may be a shelf and no true minimum.", "top_above_the_reactants_eV": {"rev-vdW-DF2": 0.87, "r²SCAN+rVV10": 0.93, "optB88-vdW": 0.91, "RPBE": 0.92, "range": "0.06 eV, 7% of their mean size (0.06 eV without RPBE)"}, "top_above_the_free_molecule_eV": {"rev-vdW-DF2": -1.18, "r²SCAN+rVV10": -1.33, "optB88-vdW": -1.15, "RPBE": -0.36, "range": "0.97 eV, 97% of their mean size (0.18 eV without RPBE)", "signs": "agree"}, "reaction_energy_eV": {"rev-vdW-DF2": 0.73, "r²SCAN+rVV10": 0.83, "optB88-vdW": 0.73, "RPBE": 0.61, "range": "0.22 eV, 30% of their mean size (0.10 eV without RPBE)", "signs": "agree"}, "rates": {"about": "By transition-state theory, at kT/h over the highest in free energy of the top and the two sides, with no tunnelling, diffusion or count of equivalent paths. Where two fragments meet, a constant is per site, and is to be multiplied by both coverages. The adsorbate's atoms vibrate harmonically on a rigid slab, with imaginary modes and those under 50 cm⁻¹ raised to that, which understates the entropy of what is loosely bound.", "°C": [200, 300, 400], "forward": {"rev-vdW-DF2_zero_point_change_to_the_top_eV": -0.02, "rev-vdW-DF2_prefactor_over_the_top_at_300_°C_per_s": "1.1e+12", "log10_rate_constant_per_s": {"rev-vdW-DF2": [3.0, 4.6, 5.7], "r²SCAN+rVV10": [2.3, 4.0, 5.2], "optB88-vdW": [2.6, 4.3, 5.4], "RPBE": [2.4, 4.1, 5.3], "range": [0.7, 0.6, 0.5], "range_without_RPBE": [0.7, 0.6, 0.5]}}, "backward": {"rev-vdW-DF2_zero_point_change_to_the_top_eV": -0.01, "rev-vdW-DF2_prefactor_over_the_top_at_300_°C_per_s": "2.6e+11", "log10_rate_constant_per_s": {"rev-vdW-DF2": [10.1, 10.3, 10.5], "r²SCAN+rVV10": [10.4, 10.6, 10.7], "optB88-vdW": [9.7, 10.0, 10.2], "RPBE": [8.2, 8.8, 9.2], "range": [2.2, 1.8, 1.5], "range_without_RPBE": [0.7, 0.6, 0.5]}}, "from_the_gas": {"about": "Of an ideal gas that is trapped at every collision, and then either leaves or takes this step, on 15 sites a nm².", "collisions_per_site_and_s_at_10_Pa": [8200.0, 7500.0, 6900.0], "log10_chance_per_collision": {"rev-vdW-DF2": [0.0, 0.0, 0.0], "r²SCAN+rVV10": [0.0, 0.0, 0.0], "optB88-vdW": [0.0, 0.0, 0.0], "RPBE": [-2.0, -2.6, -2.9], "range": [2.0, 2.6, 2.9], "range_without_RPBE": [0.0, 0.0, 0.0]}}}, "in_rev-vdW-DF2": {"apart": {"Al(CH3)ClF*": "Al to 4 Al and 1 Ta; Cl to 1 Al; F to 1 Al", "AlClF*": "Al to 4 Al and 1 Ta; F to 1 Al", "CH3*": "C to 1 Al"}, "along_the_path": {"before": {"eV_against_the_top_on_the_structures_mesh": -0.87, "parting_Al1–C2_Å": 1.97, "bonded": "Al to 4 Al and 1 Ta; Cl to 1 Al; F to 1 Al"}, "top": {"eV_against_the_top_on_the_structures_mesh": 0.0, "parting_Al1–C2_Å": 2.75, "bonded": "Al to 4 Al and 1 Ta; C to 1 Al; Cl to 1 Al; F to 1 Al"}, "after": {"eV_against_the_top_on_the_structures_mesh": -0.08, "parting_Al1–C2_Å": 3.44, "bonded": "Al to 2 Al and 1 Ta; C to 1 Al; F to 1 Al"}}, "at_the_top": {"bonds_to_the_slab_Å": {"Al1–Ta(s)": [2.6], "Al1–Al(s)": [2.74, 2.76, 2.92, 3.16], "C2–Al(s)": [2.07], "Cl6–Al(s)": [2.65], "F7–Al(s)": [2.04]}, "own_bonds_Å": {"C2–H3": 1.1, "C2–H4": 1.1, "C2–H5": 1.12, "Al1–Cl6": 2.23, "Al1–F7": 1.8}, "bader_charge_e": -1.21, "bader_charges_e": {"Al1": 1.35, "C2": -0.68, "H3": 0.02, "H4": -0.0, "H5": -0.1, "Cl6": -0.83, "F7": -0.96}, "work_function_eV": {"clean": 4.01, "with_it": 4.11}, "d_band_centre_of_the_bonded_atoms_when_clean_eV": 0.47, "largest_move_of_a_slab_atom_Å": 0.27, "wavenumbers_cm-1": "65i 70 81 106 141 149 170 220 236 260 405 422 529 579 602 1208 1343 1391 2766 2926 3001", "structure_Å": "Al1 0.00 0.00 1.33; C2 -1.99 -1.65 2.28; H3 -1.61 -2.48 2.90; H4 -3.07 -1.55 2.46; H5 -1.58 -0.73 2.77; Cl6 1.22 -1.43 2.53; F7 0.64 1.56 1.97; Ta(s) -0.39 0.05 -1.24; Al(s) -1.80 2.19 -0.07; Al(s) 1.03 -2.16 -0.01; Al(s) 1.00 2.26 0.10; Al(s) -1.79 -2.05 0.27"}}, "notes": ["No barrier was sought between the gas and its adsorbed state."], "run_times": ["a search for a fragment's poses with the learned potential PET-MAD (91 atoms): 378 s on 16 vCPUs (AMD EPYC).", "a search for a step's saddles with the learned potential PET-MAD (91 atoms): 1,492 s on 16 vCPUs (AMD EPYC).", "rev-vdW-DF2 search for a saddle and its ends in our DFT code, with the learned potential PET-MAD choosing the steps, 2 runs (91 atoms): 592 to 667 s each on 16 vCPUs (AMD EPYC).", "rev-vdW-DF2 relaxation of a slab in our DFT code (84 atoms): 35 s on 16 vCPUs (AMD EPYC).", "rev-vdW-DF2 single point on a slab in our DFT code, with a search for lower electronic states, 3 runs (84 to 91 atoms): 18 to 1,091 s each on 16 vCPUs (AMD EPYC, Intel Xeon).", "r²SCAN+rVV10 single point on a slab in our DFT code, with a search for lower electronic states, 2 runs (84 to 91 atoms): 126 to 159 s each on 16 vCPUs (AMD EPYC).", "optB88-vdW single point on a slab in our DFT code, with a search for lower electronic states, 2 runs (84 to 91 atoms): 29 to 205 s each on 16 vCPUs (AMD EPYC, Intel Xeon).", "RPBE single point on a slab in our DFT code, with a search for lower electronic states, 2 runs (84 to 91 atoms): 28 to 127 s each on 16 vCPUs (AMD EPYC, Intel Xeon).", "searches for saddles and their ends with a learned potential, and not DFT (91 atoms): 34 s on one shared H100.", "rev-vdW-DF2 force constants of an adsorbate by finite differences in our DFT code, 2 runs (91 atoms): 268 to 600 s each on 16 vCPUs (AMD EPYC, Intel Xeon)."]}